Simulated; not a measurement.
{"formula": "Sr2Ni2ZrS5", "space_group": "C2/m", "property": "phonon spectrum", "method": {"name": "harmonic phonons by finite displacements in r²SCAN", "program": "The DFT code for the forces and phonopy 4.13 for the interpolation, with our own scripts for the force constants and sums", "known_error": "In our tests on crystals that r²SCAN makes magnetic metals, the highest optical frequency at Γ, without any longitudinal shift, was typically 4% from the measured one and at worst 19% (12 crystals), but it gave a stable ferromagnet (hcp Co) a large imaginary mode in two programs."}, "notes": ["The force constants are from frozen waves at 6 distinct wavevectors, on a superlattice that is at least 7 Å across.", "The electrons are smeared by 0.15 eV, which weakens any anomaly that comes from the Fermi surface.", "On a superlattice under 10 Å across the displacements may be off by 5% or more, since it has few of the long waves on which they rest.", "The sums over the modes are given whether or not the crystal survives to each temperature, and leave out anharmonicity, thermal expansion, the electrons' part and the spins' part.", "The k-points can move a metal's low modes far: in our tests a denser mesh raised one by half in one metal, and made a large imaginary one real in another.", "The spectrum is that of this magnetic state, and weak moments that the real metal lacks could hide an instability.", "An instability that the Fermi surface causes between the calculated wavevectors could be missed, as could a weak one to a uniform strain.", "The Debye temperature is that of a Debye spectrum with the same mean frequency, and can lie far from the usual one, which rests on the sound waves.", "The dispersion's lines are in the reciprocal axes of the conventional cell, and run from Γ up to the wave that doubles the primitive cell. A point with * is interpolated, which is least sure for the lowest branches, and can make a real mode imaginary. On a superlattice under 10 Å across, a low mode with * can be off by half or more, as one was in our test of HfVGe.", "Wavevectors q are in the reciprocal axes of the conventional cell.", "The remaining notes are on the crystal's structure and ground state.", "Without a U, r²SCAN can turn an insulating sulfide or selenide with moments into a metal, as r²SCAN did GaV₄S₈ in our tests, though most such metals had no gap in HSE06 either.", "r²SCAN can give a metal moments that are too large, or that the real one lacks, and can choose the wrong order."], "caution": "The crystal's structure or ground state is in some doubt; see the notes after the results.", "structure": {"cell": {"a": 13.049, "b": 3.845, "c": 8.736, "beta": 114.27}, "sites": [["Sr", "4i", 0.1762, 0, 0.6956], ["Ni", "4i", 0.448, 0, 0.7198], ["Zr", "2a", 0, 0, 0], ["S", "2d", 0, 0.5, 0.5], ["S", "4i", 0.1497, 0, 0.3096], ["S", "4i", 0.3838, 0, 0.0623]], "relaxed_in": "r²SCAN", "starting_structure": "a calculated one, made by putting other elements into a structure from the Materials Project or the Crystallography Open Database and relaxing it with the learned potential PET-OMat"}, "values": {"has_imaginary_modes": false, "highest_frequency_cm-1": 344, "optical_frequencies_at_gamma_cm-1": [64, 87, 89, 91, 106, 113, 117, 121, 121, 128, 135, 166, 180, 201, 204, 214, 218, 225, 254, 256, 279, 287, 301, 312, 316, 321, 339], "frequencies_at_zone_boundary_cm-1": {"q = (1, 0, 0)": [45, 56, 60, 69, 78, 85, 90, 100, 104, 119, 119, 119, 130, 136, 170, 172, 202, 208, 209, 211, 224, 249, 260, 276, 296, 302, 310, 317, 319, 340], "q = (0, 0, 1/2)": [46, 47, 50, 55, 75, 80, 99, 108, 110, 122, 123, 123, 125, 129, 170, 172, 196, 204, 209, 215, 240, 245, 257, 277, 285, 301, 312, 316, 319, 343], "q = (1, 0, 1/2)": [54, 62, 65, 70, 71, 74, 100, 100, 105, 112, 113, 125, 127, 134, 166, 173, 195, 203, 208, 211, 235, 237, 256, 284, 287, 308, 314, 314, 317, 343], "q = (1/2, 1/2, 1/2)": [66, 76, 86, 94, 103, 106, 109, 113, 113, 126, 127, 130, 141, 159, 171, 185, 220, 221, 223, 225, 239, 247, 255, 282, 295, 298, 300, 326, 327, 343], "q = (1/2, 1/2, 0)": [67, 76, 93, 94, 95, 106, 111, 113, 116, 119, 127, 131, 141, 157, 170, 187, 211, 214, 234, 234, 237, 244, 256, 281, 295, 301, 301, 324, 327, 344]}, "dispersion_cm-1": {"(ζ, 0, 0)": {"ζ = 0": [0, 0, 0, 64, 87, 89, 91, 106, 113, 117, 121, 121, 128, 135, 166, 180, 201, 204, 214, 218, 225, 254, 256, 279, 287, 301, 312, 316, 321, 339], "ζ = 1/2*": [31, 45, 58, 60, 71, 85, 90, 105, 111, 115, 120, 122, 130, 135, 168, 176, 203, 204, 211, 214, 224, 252, 259, 278, 288, 303, 311, 317, 320, 339], "ζ = 1": [45, 56, 60, 69, 78, 85, 90, 100, 104, 119, 119, 119, 130, 136, 170, 172, 202, 208, 209, 211, 224, 249, 260, 276, 296, 302, 310, 317, 319, 340]}, "(0, ζ, 0)": {"ζ = 0": [0, 0, 0, 64, 87, 89, 91, 106, 113, 117, 121, 121, 128, 135, 166, 180, 201, 204, 214, 218, 225, 254, 256, 279, 287, 301, 312, 316, 321, 339], "ζ = 1/2*": [68, 74, 92, 92, 100, 102, 109, 112, 114, 124, 128, 131, 141, 158, 171, 185, 213, 213, 233, 236, 237, 244, 256, 282, 297, 298, 301, 324, 327, 344], "ζ = 1": [45, 56, 60, 69, 78, 85, 90, 100, 104, 119, 119, 119, 130, 136, 170, 172, 202, 208, 209, 211, 224, 249, 260, 276, 296, 302, 310, 317, 319, 340]}, "(0, 0, ζ)": {"ζ = 0": [0, 0, 0, 64, 87, 89, 91, 106, 113, 117, 121, 121, 128, 135, 166, 180, 201, 204, 214, 218, 225, 254, 256, 279, 287, 301, 312, 316, 321, 339], "ζ = 1/4*": [25, 27, 46, 62, 74, 86, 101, 101, 115, 119, 121, 122, 127, 133, 169, 175, 200, 202, 213, 215, 232, 250, 257, 278, 287, 301, 312, 316, 320, 341], "ζ = 1/2": [46, 47, 50, 55, 75, 80, 99, 108, 110, 122, 123, 123, 125, 129, 170, 172, 196, 204, 209, 215, 240, 245, 257, 277, 285, 301, 312, 316, 319, 343]}}, "density_of_states": {"bin_width_cm-1": 20, "percent_of_modes": [0, 0, 2, 8, 9, 11, 13, 2, 4, 4, 9, 7, 7, 1, 7, 8, 4, 3]}, "mean_frequency_cm-1": 185, "mean_frequency_by_element_cm-1": {"Sr": 108, "Ni": 155, "Zr": 128, "S": 239}, "debye_temperature_of_the_mean_frequency_K": 355, "widest_gap_cm-1": 16, "branch_groups": [{"branches": 23, "range_cm-1": [0, 260], "kinetic_energy_percent": {"S": 39, "Sr": 26, "Ni": 22, "Zr": 13}}, {"branches": 6, "range_cm-1": [276, 327], "kinetic_energy_percent": {"S": 84, "Ni": 14}}, {"branches": 1, "range_cm-1": [339, 344], "kinetic_energy_percent": {"S": 90, "Ni": 10}}], "zero_point_energy_meV_per_atom": 34.4, "vibrational_free_energy_meV_per_atom": {"50 K": 34, "100 K": 30, "200 K": 13, "298 K": -16, "600 K": -144, "1000 K": -374}, "vibrational_entropy_J_per_K_mol_atoms": {"50 K": 3.2, "100 K": 10.5, "200 K": 23.1, "298 K": 32.0, "600 K": 48.7, "1000 K": 61.3}, "isochoric_heat_capacity_J_per_K_mol_atoms": {"50 K": 6.7, "100 K": 14.6, "200 K": 21.1, "298 K": 23.1, "600 K": 24.5, "1000 K": 24.8}, "isochoric_specific_heat_at_298_K_J_per_g_K": 0.424, "mean_on_site_force_constant_N_per_m": {"Sr": 70, "Ni": 102, "Zr": 105, "S": 118}, "rms_displacement_along_one_axis_at_298_K_Å": {"Sr": 0.106, "Ni": 0.098, "Zr": 0.091, "S": 0.091}, "rms_displacement_along_one_axis_at_0_K_Å": {"Sr": 0.046, "Ni": 0.048, "Zr": 0.041, "S": 0.051}, "rms_displacement_by_axis_at_298_K_Å": {"Sr": {"a": 0.101, "b": 0.085, "c": 0.126}, "Ni": {"a": 0.1, "b": 0.099, "c": 0.091}, "Zr": {"a": 0.094, "b": 0.088, "c": 0.092}, "S": {"a": 0.093, "b": 0.089, "c": 0.091}}}, "ground_state": {"method": "r²SCAN", "program": "dft", "energy_above_hull_meV_per_atom": 48, "magnetic_order": "antiferromagnetic"}, "notes_on_the_results": {"notes": ["The zone's boundary is listed only where a wave doubles the cell. The softest mode there has 48% of its kinetic energy on Sr, 22% on S, 19% on Zr and 12% on Ni.", "The forces are those of its calculated antiferromagnetic order at 0 K.", "The remaining notes are on the crystal's structure and ground state.", "Against the structure on which the magnetic orders were first compared, the lowest one's relaxation strains the crystal by up to 1.4% and shifts atoms by up to 0.04 Å."]}, "run_times": {"this_property": ["r²SCAN single point, 90 runs (spin-polarised): from 75 s (20 atoms, 192 k-points) to 3.8 min (40 atoms, 96 k-points) on 16 vCPUs, summing to 3.2 h.", "phonopy, phonon spectrum and thermal properties from given force constants (10 atoms): 1 s on 4 vCPUs (AMD EPYC).", "phonopy, phonon density of states from given force constants (10 atoms): 1 s on 4 vCPUs (AMD EPYC).", "phonopy, phonon dispersion from given force constants (10 atoms): 1 s on 4 vCPUs (AMD EPYC).", "Together these used 51 vCPU-hours."]}}